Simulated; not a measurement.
{"formula": "Cs2MnW3O12", "space_group": "R-3m", "property": "magnetic ground state among collinear orders", "method": {"name": "r²SCAN+U (U = 1.7 eV on Mn and 3 eV on W)", "program": "dft", "known_error": "On oxides and halides with a U in our tests, it told rightly whether a magnet has a net moment or is an antiferromagnet in 158 of 184, missed measured ordered moments by 0.3 μB on average, and gave an order to 10 of 11 that really have none. Its competing phases and elements may have used any of our builds. Put on one zero, their energies agreed within 0.13 meV per atom in nine of ten, but about one magnetic run in fifty ended in another state."}, "notes": ["The moments are spins alone, and a site's is that within a sphere whose radius is about 0.4 of its atom's shortest bond.", "The values with spin–orbit coupling rest on a further run, with no atom moved and the spins started along c. All the others leave it out.", "In our tests on oxides, the gap in r²SCAN with a U missed measured ones by 0.5 eV on average, and was about as often too wide as too narrow."], "caution": "Some of these results are doubtful; see the notes after them.", "structure": {"cell": {"a": 7.262, "c": 17.283}, "sites": [["Cs", "6c", 0, 0, 0.3705], ["Mn", "3a", 0, 0, 0], ["W", "9d", 0.5, 0, 0.5], ["O", "18h", 0.1211, 0.8789, 0.9362], ["O", "18h", 0.1235, 0.8765, 0.1907]], "relaxed_in": "r²SCAN+U (U = 1.7 eV on Mn and 3 eV on W)", "starting_structure": "a calculated one from the Alexandria database"}, "values": {"magnetic_order": "ferromagnetic", "kind_of_order_is_decided_in_this_method": true, "net_moment_μB_per_formula_unit": 3.0, "magnetisation_T": 0.13, "site_moments_μB": {"Mn": 2.53}, "with_spin_orbit": {"sizes_of_spin_moments_μB": {"Mn": 2.53}, "net_spin_moment_μB_per_formula_unit": 3.0}, "without_it_on_the_same_k_points": {"sizes_of_spin_moments_μB": {"Mn": 2.53}, "net_spin_moment_μB_per_formula_unit": 3.0}, "list_of_orders": [{"order": "parallel spins", "energy_meV_per_magnetic_atom": 0}, {"order": "spins opposed in 1/3 of the Mn–Mn pairs at 7.13 Å and 2/3 at 7.26 Å", "energy_meV_per_magnetic_atom": 1.0}, {"order": "spins opposed in 1/3 of the Mn–Mn pairs at 7.13 Å and 1/3 at 7.26 Å", "energy_meV_per_magnetic_atom": 1.0}, {"order": "spins opposed in 2/3 of the Mn–Mn pairs at 7.13 Å and 2/3 at 7.26 Å", "energy_meV_per_magnetic_atom": 2.2}, {"order": "spins opposed in all of the Mn–Mn pairs at 7.13 Å and none at 7.26 Å", "energy_meV_per_magnetic_atom": 3.3}]}, "ground_state": {"method": "r²SCAN+U", "program": "dft", "energy_above_hull_meV_per_atom": 3}, "notes_on_the_results": {"notes": ["By their coarse meshes of k-points, the list's energies can be several meV off.", "This is the lowest state found from six collinear starts. The list's distances and energies, per Mn, are from rougher runs with fewer k-points, on the structure relaxed from parallel spins. With the full k-points, and relaxed only where that promised a gain, the best other state lies 1.0 meV per Mn higher. The list leaves out the state without moments, which lies at +3260."]}}